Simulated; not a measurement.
{"formula": "MnAl2O4", "space_group": "Imma", "property": "band gap", "method": {"name": "HSE06, without phonons or spin–orbit coupling", "program": "dft", "known_error": "In our tests on eight chalcogenides of divalent manganese, HSE06 missed the measured gap by 0.3 eV on average, and was about 1 eV too narrow in the one oxide."}, "notes": ["Whether the gap is direct is judged in the zone of the magnetic cell, which is twice as large as the crystal's primitive cell and folds its bands.", "Excitations within a partly filled d shell can absorb light far below this gap.", "The remaining notes are on the crystal's structure and ground state.", "r²SCAN+U can choose the wrong magnetic order, or give one to a crystal that really has none."], "structure": {"cell": {"a": 5.682, "b": 5.88, "c": 8.263}, "sites": [["Mn", "4c", 0.25, 0.25, 0.25], ["Al", "4a", 0, 0, 0], ["Al", "4e", 0, 0.25, 0.6381], ["O", "8h", 0, 0.0119, 0.7714], ["O", "8i", 0.236, 0.25, 0.9915]], "relaxed_in": "r²SCAN+U (U = 1.7 eV on Mn)", "starting_structure": "a guess, made by putting other elements into another crystal's structure, and relaxing or resizing it with learned potentials"}, "values": {"band_gap_eV": 3.14, "gap_type": "direct", "least_direct_gap_eV": 3.14, "sizes_of_the_largest_moments_within_atomic_spheres_μB": {"Mn": 4.15}}, "measured": ["Measured on MnAl2O4 (cubic, Fd-3m): ordered moment 3.91 μB (for Mn, 4.2 K).", "Measured on MnAl2O4 (spinel, Fd-3m): ordered moment 3.58 μB (for Mn, 4.2 K, tetrahedral site, inversion 0.042, not corrected for inversion, neutron diffraction).", "Measured on MnAl2O4 (spinel, Fd-3m): ordered moment 3.3 μB (for Mn, neutron diffraction)."], "ground_state": {"method": "r²SCAN+U", "program": "dft", "energy_above_hull_meV_per_atom": 125, "band_gap_eV": 2.24, "magnetic_order": "antiferromagnetic"}, "notes_on_the_results": {"notes": ["The remaining notes are on the crystal's structure and ground state.", "The crystal lies 125 meV per atom above another structure of this formula, one from the Materials Project in space group Fd-3m."]}, "run_times": {"this_property": ["HSE06 single point with band energies (28 atoms, 24 k-points, bands at 5 k-points, spin-polarised): 25 s on 16 vCPUs (AMD EPYC)."]}}